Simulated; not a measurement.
{"formula": "Mn2VGa", "space_group": "Fm-3m", "property": "plasma frequency and Fermi velocity", "method": {"name": "r²SCAN", "program": "The DFT code and BoltzTraP2 26.3.1", "known_error": "In our tests on 28 metals, its plasma frequencies missed the measured ones by 13% in the median and were mostly too high, most of all in the magnets Fe and FeSn, at 1.7 and 2.6 times the measured."}, "notes": ["BoltzTraP2 interpolated the bands from 120 irreducible k-points. The sums over the Fermi surface are at 300 K, without spin–orbit coupling. The plasma frequency is Drude's, unscreened. All electrons are taken to have one mean free path λ, which isn't calculated. Correlations that make electrons heavier are left out.", "These are the figures of the magnetic order that is given, and can change much with that order.", "The remaining notes are on the crystal's structure and ground state.", "r²SCAN can give a metal moments that are too large, or that the real one lacks, and can choose the wrong order.", "r²SCAN's large moments on Mn made several metals' volumes over 5% too large in our tests."], "structure": {"cell": {"a": 6.052}, "sites": [["Mn", "8c", 0.25, 0.25, 0.25], ["V", "4a", 0, 0, 0], ["Ga", "4b", 0.5, 0.5, 0.5]], "relaxed_in": "r²SCAN", "starting_structure": "a calculated one from the Materials Project"}, "values": {"plasma_frequency_eV": 4.33, "rms_fermi_velocity_1e5_m_per_s": 4.51, "resistivity_times_mean_free_path_1e-16_ohm_m2": 12.9, "spin_polarisation_of_current_percent": 59}, "ground_state": {"method": "r²SCAN", "program": "dft", "energy_above_hull_meV_per_atom": 0, "magnetic_order": "ferrimagnetic"}, "notes_on_the_results": {"notes": ["The mean plasma frequency is 3.87 eV for the majority spin and 1.96 eV for the minority spin, which add in squares. In these sums the two spins have 0.23 and 0.26 states per eV and atom, with root-mean-square velocities of 5.84 and 2.81 × 10⁵ m/s. With one relaxation time, the current's spin polarisation is 59%, in favour of the majority spin."]}, "run_times": {"this_property": ["r²SCAN single point with band energies, 3 runs (4 atoms, 16×16×16 k-mesh, spin-polarised): from 23 s (bands at 320 k-points) to 36 s (bands at 120 k-points) on 4 vCPUs, summing to 92 s.", "BoltzTraP2, band interpolation and Boltzmann transport, 2 runs (4 atoms, 7 bands): 7 s (56 irreducible k-points) and 7 s (120 irreducible k-points) on 4 vCPUs (AMD EPYC).", "Together these used 7.1 vCPU-minutes."]}}